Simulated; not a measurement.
{"fragment": "Rh(CH2CHCH2)", "formula": "RhC3H5", "face": "Rh(111)", "about": "Part of a network of reactions for the thermal atomic layer deposition of Rh on itself. The slab was cut from the crystal at rev-vdW-DF2's lattice (a = 3.811 Å), and is 6.6 Å thick, with its lowest 50% of atoms held. In rev-vdW-DF2's tests of this slab with Cl, CO and an adatom, a finer k-mesh than the energies' moved an energy of adsorption by up to 0.01 eV (0.6%), a wider cell (where the site was the same) by 0.04 eV (2.1%), and more held layers by 0.06 eV (3.0%), where the percentages are of those energies' mean size. The clean slab has no moment in rev-vdW-DF2, but r²SCAN+rVV10 has a magnetic state that is 3 meV an atom lower, which isn't used.", "method": "Plane-wave PAW DFT. rev-vdW-DF2 made the structures and vibrations, from starts that learned potentials proposed, and r²SCAN+rVV10, optB88-vdW and RPBE are single points on those structures. optB88-vdW is close kin to rev-vdW-DF2, so their agreement shows little, and RPBE has no dispersion, so it binds large fragments too weakly. A star marks what is adsorbed. Each fragment is alone in its cell on a clean face, where a film that grows is crowded and rough. Energies are electronic, with no zero-point energy unless they say so. The slab is Rh64, with its lowest 32 atoms held, in a cell of 1.01 nm² by 25 Å, with a dipole correction. Its k-mesh is 2×2 shifted for structures and 3×3 shifted for energies, which are extrapolated from a Gaussian smearing of 0.2 eV. Each energy had a search for lower electronic states. rev-vdW-DF2's also tested for a magnet, and the other methods have spin only where it found one. Free molecules and solids were relaxed in rev-vdW-DF2 too, in cells and meshes of their own, and each method has one cutoff for them and the slab. Atoms count as bonded within 1.22 times the sum of their covalent radii plus 0.1 Å, and hollows of different stacking aren't told apart. Wavenumbers are with the slab held still, so by the reduced mass the stretch of a bond to one of its atoms is too low, by up to about half where that atom is much the lighter.", "search": "The learned potential PET-MAD relaxed 56 starts, which were made by docking it at random sites. It then tried 32 changes to the lowest. Another learned potential relaxed 96 more starts. DFT relaxed 5 of the proposed structures.", "known_errors": ["Against 9 binding energies of H, O and small molecules on Ru, Rh and Ir, derived from measurements, the mean absolute error was 0.33 eV (29% of the mean size) in rev-vdW-DF2, 0.49 (43%) in r²SCAN+rVV10, 0.33 (29%) in optB88-vdW and 0.29 (25%) in RPBE. In rev-vdW-DF2, all of them were too strong. RPBE's error is mostly that of NH₃ and two alkanes, which it binds too weakly or not at all. In rev-vdW-DF2, 7 differences between them of over 0.2 eV (0.61 on average) were 25% off, and 100% had the right sign. So rev-vdW-DF2 missed our pass mark (0.2 eV and 25%, with differences under 50% off and 85% right in sign). Trends between faces are barely tested. No measured case had a halogen, a precursor or a large ligand, or was on Mo or a compound.", "In all 26 whole reactions that were checked against tabulated enthalpies (of metal halides, carbonyls and RuO₄), all four methods put the way from the gaseous precursor to the film too far uphill, by a mean 1.6 to 1.9 eV a molecule (47% to 57% of the mean size). Their spread doesn't show this error, and how it's shared among the steps is unknown.", "A random 75 early fragments were searched again, about three times as hard and from another seed. In rev-vdW-DF2 that found a state over 0.1 eV lower (3% of a mean formation energy) in 6 of them, by at most 0.8 eV. The larger ones among them had had about 50 to 65 starts on PET-MAD, where later ones have 112."], "first_starts_that_became_something_else_on_PET-MAD": {"RhH(CH2CHCH)*": 10, "Rh(CHCHCH)* + 2 H*": 2}, "formation_energy_eV": {"reaction": "Rh(solid) + 3 CH4(g) → Rh(CH2CHCH2)* + 3.5 H2(g)", "rev-vdW-DF2": 3.08, "r²SCAN+rVV10": 3.31, "optB88-vdW": 2.99, "RPBE": 3.74, "range": "0.75 eV, 23% of their mean size (0.32 eV without RPBE)", "signs": "agree"}, "in_rev-vdW-DF2": {"bonded": "Rh to 3 Rh", "bonds_to_the_slab_Å": {"Rh1–Rh(s)": [2.47, 2.6, 2.6]}, "own_bonds_Å": {"Rh1–C2": 2.15, "C2–H3": 1.09, "C2–H4": 1.09, "Rh1–C5": 2.11, "C2–C5": 1.42, "C5–H6": 1.09, "Rh1–C7": 2.15, "C5–C7": 1.42, "C7–H8": 1.09, "C7–H9": 1.09}, "bader_charge_e": 0.18, "bader_charges_e": {"Rh1": 0.2, "C2": -0.1, "H3": 0.05, "H4": 0.05, "C5": -0.07, "H6": 0.05, "C7": -0.1, "H8": 0.05, "H9": 0.05}, "work_function_eV": {"clean": 5.43, "with_it": 4.64}, "d_band_centre_of_the_bonded_atoms_when_clean_eV": -1.77, "largest_move_of_a_slab_atom_Å": 0.07, "wavenumbers_cm-1": "41 50 77 99 115 146 348 362 388 503 715 717 890 900 909 925 996 1184 1200 1372 1447 1463 3024 3026 3049 3113 3114", "poses_and_their_eV_above_it_on_the_structures_mesh": [["Rh to 3 Rh", 0.0], ["Rh to 3 Rh; C to 1 Rh", 0.09], ["Rh to 3 Rh; C to 1 Rh", 0.13]], "structure_Å": "Rh1 0.00 0.00 2.00; C2 0.21 1.51 3.51; H3 1.06 2.12 3.19; H4 -0.69 2.07 3.76; C5 0.41 0.22 4.06; H6 -0.36 -0.24 4.69; C7 1.43 -0.59 3.49; H8 2.38 -0.14 3.16; H9 1.47 -1.65 3.72; Rh(s) -1.27 -0.72 0.01; Rh(s) 1.52 -0.71 0.02; Rh(s) 0.13 1.68 0.02"}, "run_times": ["a search for a fragment's poses with the learned potential PET-MAD (73 atoms): 285 s on 16 vCPUs (AMD EPYC).", "relaxations with a learned potential, and not DFT (73 atoms): 16 s on one shared H100.", "rev-vdW-DF2 relaxation of a slab, 6 runs (64 to 73 atoms): 27 to 219 s each on 16 vCPUs (AMD EPYC).", "rev-vdW-DF2 single point on a slab, with a search for lower electronic states, 3 runs (64 to 73 atoms): 18 to 269 s each on 16 vCPUs (AMD EPYC).", "r²SCAN+rVV10 single point on a slab, with a search for lower electronic states, 2 runs (64 to 73 atoms): 101 to 126 s each on 16 vCPUs (AMD EPYC).", "optB88-vdW single point on a slab, with a search for lower electronic states, 2 runs (64 to 73 atoms): 40 to 47 s each on 16 vCPUs (AMD EPYC).", "RPBE single point on a slab, with a search for lower electronic states, 2 runs (64 to 73 atoms): 29 to 48 s each on 16 vCPUs (AMD EPYC).", "rev-vdW-DF2 force constants of an adsorbate by finite differences in the DFT code, 2 runs (73 atoms): 379 to 381 s each on 16 vCPUs (AMD EPYC)."]}